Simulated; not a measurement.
{"formula": "Hg3AsS4Br", "space_group": "P6_3mc", "property": "relaxed structure and ground state", "method": {"name": "r²SCAN+D4", "program": "dft", "in_general": "The crystal is relaxed with density functional theory in a plane-wave PAW code, using r²SCAN+D4, with spin. That is r²SCAN, a meta-GGA functional, with the D4 correction for dispersion forces. DFT starts from a learned potential's guess (PET-MAD or PET-OMat) where that lies near the starting structure, and from the starting structure too where the guess goes far. A few collinear magnetic orders are tried wherever a moment survives, and the relaxation keeps the starting symmetry unless such an order lowers it. All this is at 0 K, for perfectly ordered crystals, without zero-point energy, spin–orbit coupling or a Hubbard U. D4 adds an attraction between pairs of atoms, whose strength goes by their elements, their numbers of neighbours and their estimated charges, and a term for triples. For many elements the pairs' strength can change abruptly with the number of neighbours, which put steps of up to 40 meV per atom in the energies of their measured crystals as we scaled the cells. Such steps turned up with Be, Na, Mg, K, Ca, Cr, Mn, Fe, Co, Ni, Rb, Sr, Tc, Ru, Pd, In, Sn, Cs, Ba, Eu, Re, Os, Tl and Pb, though seldom with some of them. Smaller ones, of up to about 7 meV per atom, also turned up with some of the other elements, most often Mo and W."}, "values": {"volume_Å3_per_atom": 25.3, "density_g_per_cm3": 6.45, "formation_energy_eV_per_atom": -0.289, "band_gap_eV": 1.76, "least_direct_gap_eV": 1.99, "magnetic_order": "none"}, "structure": {"cell": {"a": 7.487, "c": 9.382}, "sites": [["Hg", "6c", 0.4957, 0.5043, 0], ["As", "2a", 0, 0, 0.0152], ["S", "2b", "1/3", "2/3", 0.1372], ["S", "6c", 0.1488, 0.8512, 0.3855], ["Br", "2b", "1/3", "2/3", 0.7209]], "relaxed_in": "r²SCAN+D4", "starting_structure": "a measured one from the Crystallography Open Database", "before_relaxation": {"space_group": "P6_3mc", "cell": {"a": 7.43, "c": 9.364}, "sites": [["Hg", "6c", 0.4954, 0.5046, 0], ["As", "2a", 0, 0, 0.018], ["S", "2b", "1/3", "2/3", 0.137], ["S", "6c", 0.1488, 0.8512, 0.3852], ["Br", "2b", "1/3", "2/3", 0.7216]]}}, "measured": ["Measured at an unlisted temperature: a = 7.430 Å and c = 9.364 Å (Inorganic Chemistry, 2000; COD 4321634). The relaxed volume is 1.7% larger. In the measured cell, the relaxed fractional coordinates put every atom within 0.03 Å of its measured place."], "notes_on_the_results": {"notes": ["Relaxed Hg₃AsS₄Br: space group P6_3mc, 18 atoms in the primitive cell, 25.30 Å³ per atom, 6.45 g/cm³", "Neighbours: Hg has 3 S (1 at 2.47 and 2 at 2.55 Å) and 2 Br at 3.03 and 3.36 Å. As has 3 S at 2.28 Å [AsS₃ trigonal pyramid]. S1 has 3 Hg at 2.47 Å. S2 has 1 As at 2.28 Å and 2 Hg at 2.55 Å. Br has 6 Hg (3 at 3.03 and 3 at 3.36 Å). The shortest Hg–Hg distance is 3.65 Å and Hg–As 3.75 Å.", "Formation energy: −0.289 eV per atom, from solid Hg (space group R-3m), grey As (space group R-3m), orthorhombic S₈ (space group Fddd) and solid Br₂ (space group Cmce).", "Magnetism: no moments survive from a start with parallel spins.", "Band gap (r²SCAN+D4): 1.76 eV, indirect, from a point near k = (0.28, 0.17, 0) to a point near k = (0, 0, 0.2). The least direct gap is 1.99 eV, at Γ. Here k is in the reciprocal axes of the conventional cell."]}, "run_times": {"this_calculation": ["The learned potential PET-MAD, first guess at the structure, which DFT may not use (18 atoms): 10 s on 4 vCPUs (AMD EPYC).", "r²SCAN+D4 single point (18 atoms, 3×3×3 k-mesh, spin-polarised): 31 s on 4 vCPUs (AMD EPYC).", "r²SCAN+D4 relaxation (18 atoms, 3×3×3 k-mesh, 7 steps): 55 s on 4 vCPUs (AMD EPYC).", "r²SCAN+D4 relaxation (18 atoms, 100 k-points, 2 steps): 24 s on 16 vCPUs (Intel Xeon).", "r²SCAN+D4 single point with band energies (18 atoms, 3×3×3 k-mesh, bands at 35 k-points): 16 s on 16 vCPUs (Intel Xeon).", "r²SCAN+D4 single point with band energies (18 atoms, 3×3×3 k-mesh, bands at 23 k-points): 38 s on 4 vCPUs (Intel Xeon).", "Together these used 20 vCPU-minutes."]}}